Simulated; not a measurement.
{"formula": "Ba2Ca6Ir", "space_group": "Fm-3m", "property": "magnetic moments under pressure", "method": {"name": "r²SCAN, from cells of slightly less and more volume with the shape and atoms relaxed, at 0 K", "program": "dft", "known_error": "In our tests of r²SCAN on three strongly magnetic metals, the net moment's fall with pressure was within 12% of the measured one in two of them, but three times too small in YFe₂, and in 29 crystals whose d ln m/d ln V was 1 or more, another meta-GGA found no magnetic order in half, and typically differed by a factor of two in the rest."}, "notes": ["The values leave out spin–orbit coupling."], "caution": "Some of these results are doubtful; see the notes after them.", "values": {"log_moment_slope_with_log_volume": -0.42, "hydrostatic_bulk_modulus_GPa": 14.0}, "structure": {"cell": {"a": 11.605}, "sites": [["Ba", "8c", 0.25, 0.25, 0.25], ["Ca", "24e", 0.2397, 0, 0], ["Ir", "4a", 0, 0, 0]], "relaxed_in": "r²SCAN", "starting_structure": "a calculated one from the Alexandria database"}, "ground_state": {"method": "r²SCAN", "program": "dft", "energy_above_hull_meV_per_atom": 19, "magnetic_order": "ferromagnetic"}, "notes_on_the_results": {"notes": ["With 2% less and more volume (steps of 0.02 in ln V), and the shape and atoms relaxed, in the same magnetic order, the pressure changes by +0.30 and −0.27 GPa, which is a bulk modulus of 14.0 GPa.", "The integral of the spin density's size, which is 0.17 μB per atom, changes by +0.79% when squeezed and by −0.89% when stretched, so d ln m/d ln V is −0.42. The net moment changes by +0.048 and −0.060 μB per formula unit.", "Its elastic constants didn't settle whether the structure is mechanically stable, and these results are for it with its symmetry kept.", "The remaining notes are on the crystal's structure and ground state.", "DFT often gives a metal weak moments that the real one lacks, so this one's may not be real."]}, "run_times": {"this_property": ["r²SCAN relaxation in a fixed cell, 3 runs (9 atoms, 6×6×6 k-mesh, spin-polarised, 3 steps): 19 to 33 s each on 16 vCPUs (AMD EPYC), summing to 81 s."]}}